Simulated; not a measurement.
{"step": "Ru(CH2CHCHCH2)(PhEt)* → Ru(CH2CHCHCH2)* + PhEt*", "covered_by": "CO*, 10 in the cell, or 5.9 a nm²", "abbreviations": {"PhEt": "ethylbenzene, C8H10"}, "face": "Ru(10-15)", "about": "Part of a network of reactions for the thermal atomic layer deposition of Ru on itself. The slab was cut from the crystal at rev-vdW-DF2's lattice (a = 2.711, c = 4.276 Å), and is 7.2 Å thick, with its lowest 50% of atoms held. It has narrow (0001) terraces, between steps of both close-packed sorts. In rev-vdW-DF2's tests of this slab with Cl, CO and an adatom, a finer k-mesh than the energies' moved an energy of adsorption by up to 0.01 eV (0.6%), a wider cell (where the site was the same) by 0.01 eV (0.6%), and more held layers by 0.13 eV (7.0%), where the percentages are of those energies' mean size.", "method": "Plane-wave PAW DFT in our DFT code. rev-vdW-DF2 made the structures and vibrations, from starts that learned potentials proposed, and r²SCAN+rVV10, optB88-vdW and RPBE are single points on those structures. optB88-vdW is close kin to rev-vdW-DF2, so their agreement shows little. RPBE has no dispersion, so it binds large fragments too weakly, to the slab and to each other. A star marks what is adsorbed. Energies are electronic, with no zero-point energy unless they say so. PET-MAD ran with D3 dispersion. The slab is Ru100, with its lowest 50 atoms held, in a cell of 1.69 nm² by 25 Å, with a dipole correction. Its k-mesh is 2×2 shifted for structures and 2×2 shifted for energies, which are extrapolated from a Gaussian smearing of 0.2 eV. Each energy had a search for lower electronic states. rev-vdW-DF2's also tested for a magnet, and the other methods have spin only where it found one. In a bond or a structure the slab's atoms are marked (s) and the layer's (l), and z is from the slab's highest atom under the layer alone. Atoms count as bonded within 1.22 times the sum of their covalent radii plus 0.1 Å, and hollows of different stacking aren't told apart. Wavenumbers are with the slab held still, so by the reduced mass the stretch of a bond to one of its atoms is too low, by up to about half where that atom is much the lighter. The layer is held still too, so the stretch of a heavy atom's bond to one of its light atoms can be several times too low. The layer's copies are spectators, and whatever the equation names is added to them. Every structure has that same count, which stay whole on the slab but are arranged anew, and its energy is taken against the layer alone, as its own search arranged it, which needn't be the lowest way. What is added can squeeze the spectators into the rest of a small cell, which can cost more than on a wide face at this coverage. Only a metal atom that is added, bare or in a complex, may bond to spectators, and not if one of its ligands is their like. Any other bond to one counts as another species, and so as another step. Whether such a layer would form, or last at a process's temperature, isn't tested here. Each reactant and product is at its lowest found, in a cell of its own with the whole layer. But Ru(CH2CHCHCH2)(PhEt)* was sought by landing the free molecule, so a lower form may lie behind a barrier. A path may pass through such a form, and the values still count from the given one.", "the_layer_alone_in_rev-vdW-DF2": {"copies_by_their_bonds": {"C to 2 Ru": 10}}, "search": "The learned potential PET-MAD began 32 scans, tried tops in 112 further arrangements of the spectators, and refined the lowest. DFT tried 2 of its lowest paths, and a lower one may exist. Moves between sites, of the spectators too, are taken to be faster than the step.", "known_errors": ["Against 15 barriers of small molecules on Ru, Rh, Ir and NiAl, derived from measurements (three are those of functionals that match molecular beams, one of them RPBE), the mean absolute error was 0.41 eV (46% of the mean size) in rev-vdW-DF2, 0.50 (55%) in r²SCAN+rVV10, 0.35 (39%) in optB88-vdW and 0.16 (18%) in RPBE. On average rev-vdW-DF2 put the 7 from the gas 0.56 eV (77%) too low, the 5 splittings on the surface 0.29 eV (31%) too low and the 3 recombinations 0.28 eV (22%) too high. In rev-vdW-DF2, 29 differences between them of over 0.2 eV (0.87 on average) were 58% off, and 86% had the right sign. So rev-vdW-DF2 missed our pass mark (0.2 eV and 25%, with differences under 50% off and 85% right in sign). RPBE met it. Trends between faces are barely tested. No measured case had a halogen, a precursor or a large ligand, or was on Mo or a silicide.", "In all 26 whole reactions that were checked against tabulated enthalpies (of metal halides, carbonyls and RuO₄), all four methods put the way from the gaseous precursor to the film too far uphill, by a mean 1.6 to 1.9 eV a molecule (47% to 57% of the mean size). Their spread doesn't show this error, and how it's shared among the steps is unknown.", "That check is of clean faces. Among spectators only two values were checked, water's binding among O on Ru and CO's barrier to burning among O on Rh (with 0.44 of a layer, against the measured 0.5), and the mean absolute error was 0.18 eV (20% of the mean size) in rev-vdW-DF2, 0.33 (37%) in r²SCAN+rVV10, 0.18 (21%) in optB88-vdW and 0.27 (30%) in RPBE. These are too few for a pass.", "A lower arrangement may exist. A fragment that is no step's reactant has seldom had such a start.", "Of 161 random states and tops on covered faces, a search twice as long from another seed found one lower by over 0.1 eV for 29 (18%), by 1.12 eV at most, and only a higher one for 25. It found one for 1 of the 2 that had none.", "In 14 random cases with no spin in the narrower cells, VASP's r²SCAN+rVV10 gave the saddles' heights over their two ends within 0.008 eV of this program's on average (1.0% of their mean size), and 0.04 eV at worst."], "outcome": "The top is a saddle that was converged on DFT's forces, with a negative curvature along its mode. DFT relaxations from its two sides gave the structures before and after it. Those could stop at 0.05 eV/Å, so either may be a shelf and no true minimum. The saddle's mode hardly changes the reacting Ru–C distance, so it's mainly another motion, such as a turn, a slide or an approach to the slab.", "top_above_the_reactants_eV": {"covered": {"rev-vdW-DF2": 0.05, "r²SCAN+rVV10": -0.02, "optB88-vdW": -0.11, "RPBE": 0.06, "range": "0.17 eV, of values near zero (0.16 eV without RPBE)"}}, "top_above_the_free_molecule_eV": {"covered": {"rev-vdW-DF2": -3.95, "r²SCAN+rVV10": -4.56, "optB88-vdW": -4.1, "RPBE": 0.13, "range": "4.69 eV, 147% of their mean size (0.61 eV without RPBE)", "signs": "differ, but only by RPBE's"}, "clean": {"rev-vdW-DF2": -4.9, "r²SCAN+rVV10": -5.38, "optB88-vdW": -4.8, "RPBE": -2.02}}, "rise_of_the_top_from_the_clean_face_eV": {"rev-vdW-DF2": 0.96, "r²SCAN+rVV10": 0.82, "optB88-vdW": 0.7, "RPBE": 2.15, "range": "1.45 eV, 125% of their mean size (0.26 eV without RPBE)", "signs": "agree"}, "rates": {"about": "By transition-state theory, at kT/h over the highest in free energy of the top and the two sides, with no tunnelling, diffusion or count of equivalent paths. Where two fragments meet, a constant is per site, and is to be multiplied by both coverages. The adsorbate's atoms vibrate harmonically on a rigid slab, with imaginary modes and those under 50 cm⁻¹ raised to that, which understates the entropy of what is loosely bound. They leave out the layer's own vibrations and the entropy of its arrangements. The products apart have no energy here, so no rise to them is counted.", "°C": [200, 300, 400], "forward": {"rev-vdW-DF2_zero_point_change_to_the_top_eV": 0.07, "rev-vdW-DF2_prefactor_over_the_top_at_300_°C_per_s": "7.4e+11", "log10_rate_constant_per_s": {"rev-vdW-DF2": [10.6, 10.8, 11.0], "r²SCAN+rVV10": [11.4, 11.5, 11.5], "optB88-vdW": [12.3, 12.2, 12.2], "RPBE": [10.5, 10.7, 10.9], "range": [1.8, 1.5, 1.3], "range_without_RPBE": [1.7, 1.4, 1.2]}}, "from_the_gas": {"about": "Of an ideal gas that is trapped at every collision, and then either leaves or takes this step, on 15 sites a nm². It assumes a free way to where the path begins, which may be a ready hole in the layer, so the real chance may be orders of magnitude lower.", "collisions_per_site_and_s_at_10_Pa": [5000.0, 4500.0, 4200.0], "log10_chance_per_collision_if_the_way_in_is_free": {"rev-vdW-DF2": [0.0, 0.0, 0.0], "r²SCAN+rVV10": [0.0, 0.0, 0.0], "optB88-vdW": [0.0, 0.0, 0.0], "RPBE": [-8.2, -7.9, -7.6], "range": [8.2, 7.9, 7.6], "range_without_RPBE": [0.0, 0.0, 0.0]}}}, "in_rev-vdW-DF2": {"apart": {"Ru(CH2CHCHCH2)(PhEt)*": "Ru to 5 Ru; C to 2 Ru (×3); C to 1 Ru (×2); H to 1 Ru"}, "along_the_path": {"before": {"eV_against_the_top_on_the_structures_mesh": -0.03, "parting_Ru1–C28_Å": 2.3, "bonded": "Ru to 5 Ru; C to 1 Ru (×7)"}, "top": {"eV_against_the_top_on_the_structures_mesh": 0.0, "parting_Ru1–C28_Å": 2.29, "bonded": "Ru to 5 Ru; C to 1 Ru (×7)"}, "after": {"eV_against_the_top_on_the_structures_mesh": -0.77, "parting_Ru1–C28_Å": 3.37, "bonded": "Ru to 5 Ru; C to 1 Ru (×9)"}}, "at_the_top": {"bonds_to_the_slab_Å": {"Ru1–Ru(s)": [2.5, 2.51, 2.63, 2.71, 2.75], "C2–Ru(s)": [2.19], "C5–Ru(s)": [2.21], "C7–Ru(s)": [2.31], "C9–Ru(s)": [2.23], "C20–Ru(s)": [2.3], "C22–Ru(s)": [2.3], "C24–Ru(s)": [2.26]}, "own_bonds_Å": {"C2–C5": 1.42, "C5–C7": 1.45, "C7–C9": 1.42, "C12–C16": 1.54, "C16–C19": 1.5, "C19–C20": 1.44, "C20–C22": 1.44, "C22–C24": 1.44, "Ru1–C26": 2.34, "C24–C26": 1.44, "Ru1–C28": 2.29, "C19–C28": 1.41, "C26–C28": 1.44}, "bader_charge_e": -0.06, "bader_charges_e": {"Ru1": 0.2, "C2": -0.17, "C5": -0.09, "C7": -0.1, "C9": -0.17, "C12": 0.03, "C16": 0.05, "C19": 0.01, "C20": -0.12, "C22": -0.11, "C24": -0.11, "C26": -0.1, "C28": -0.12}, "work_function_eV": {"the_layer_alone": 6.59, "with_it": 5.36}, "wavenumbers_cm-1": "74i 59 89 95 105 125 134 140 162 164 184 202 223 258 282 285 319 349 359 366 384 404 484 487 518 570 582 667 689 713 731 759 777 782 803 822 840 869 889 893 916 921 948 952 969 993 1020 1046 1050 1060 1112 1143 1172 1176 1207 1231 1261 1290 1318 1350 1357 1368 1374 1400 1418 1425 1435 1444 1448 1453 1469 2890 2919 2936 2955 2982 3023 3024 3033 3047 3049 3066 3071 3082 3095 3107 3108", "to_the_nearest_spectators_Å": ["H21–O(l) 2.22", "H11–C(l) 2.40", "H14–O(l) 2.54"], "structure_Å": "Ru1 0.00 0.00 0.56; C2 3.84 -3.74 1.76; H3 2.85 -4.19 1.92; H4 4.67 -4.39 2.07; C5 4.05 -2.34 1.93; H6 5.04 -2.00 2.24; C7 2.99 -1.35 1.96; H8 3.24 -0.42 2.48; C9 1.65 -1.65 1.62; H10 0.82 -1.24 2.23; H11 1.43 -2.68 1.32; C12 -2.98 2.97 3.94; H13 -2.72 4.03 3.95; H14 -4.04 2.88 4.18; H15 -2.40 2.46 4.73; C16 -2.70 2.33 2.56; H17 -3.29 2.87 1.80; H18 -3.04 1.29 2.57; C19 -1.25 2.38 2.22; C20 -0.59 3.63 1.93; H21 -1.15 4.53 2.17; C22 0.84 3.70 1.84; H23 1.36 4.64 2.02; C24 1.62 2.49 1.93; H25 2.69 2.58 2.12; C26 0.96 1.27 2.29; H27 1.56 0.53 2.82; C28 -0.47 1.22 2.44; H29 -0.94 0.41 3.02; Ru(s) -0.75 0.92 -1.63; Ru(s) 0.56 -1.51 -1.62; Ru(s) -2.00 -1.28 -0.84; Ru(s) 1.30 1.98 -0.25; Ru(s) 2.47 -0.57 -0.15; Ru(s) 3.88 -2.80 -0.22; Ru(s) -0.03 4.30 -0.20; O(l) -3.18 5.14 1.50; C(l) -0.83 -3.43 1.09; O(l) -6.06 2.78 2.64"}}, "notes": ["Where a top lies below the reactants or the products, the barrier is only the rise to the higher of those."], "doubts": ["The barrier to getting through the layer from the gas has no estimate here, and may be what limits this step.", "Some of these results are doubtful; see the notes after them."], "notes_on_the_results": {"doubts": ["In rev-vdW-DF2 1 of 4 starts of Ru(CH2CHCHCH2)(PhEt)* didn't stay as they were. The lowest of those became Ru(PhEt)* + CH2CHCHCH2*, 0.79 eV below the given state, which may be short-lived.", "Ru(CH2CHCHCH2)(PhEt)* on the clean face has a ring that lies on the slab, and holds its Ru by only one carbon, so it's well on the way to splitting."]}, "run_times": ["a search for a fragment's layers with the learned potential PET-MAD (170 atoms): 7,143 s on 16 vCPUs (AMD EPYC).", "anneals by molecular dynamics, and relaxations with a learned potential, and not DFT (120 atoms): 60 s on one shared H100.", "relaxations with a learned potential, and not DFT (120 atoms): 2 s on one shared H100.", "rev-vdW-DF2 relaxation of a slab in our DFT code, 4 runs (120 atoms): 551 to 918 s each on 16 vCPUs (AMD EPYC, Intel Xeon).", "rev-vdW-DF2 single point on a slab in our DFT code, with a search for lower electronic states, 3 runs (120 to 149 atoms): 83 to 1,728 s each on 16 vCPUs (Intel Xeon).", "a search for a fragment's poses with the learned potential PET-MAD (129 atoms): 3,362 s on 16 vCPUs (Intel Xeon).", "a search for a step's saddles with the learned potential PET-MAD, 2 runs (129 to 149 atoms): 2,971 to 4,552 s each on 16 vCPUs (AMD EPYC, Intel Xeon).", "a search for a fragment's poses among spectators with the learned potential PET-MAD (149 atoms): 1,579 s on 16 vCPUs (Intel Xeon).", "rev-vdW-DF2 search for a saddle and its ends in our DFT code, with the learned potential PET-MAD choosing the steps (149 atoms): 1,929 s on 16 vCPUs (AMD EPYC).", "r²SCAN+rVV10 single point on a slab in our DFT code, with a search for lower electronic states, 2 runs (120 to 149 atoms): 325 to 1,995 s each on 16 vCPUs (AMD EPYC, Intel Xeon).", "optB88-vdW single point on a slab in our DFT code, with a search for lower electronic states, 2 runs (120 to 149 atoms): 86 to 231 s each on 16 vCPUs (AMD EPYC, Intel Xeon).", "RPBE single point on a slab in our DFT code, with a search for lower electronic states, 2 runs (120 to 149 atoms): 59 to 150 s each on 16 vCPUs (AMD EPYC, Intel Xeon).", "rev-vdW-DF2 force constants of an adsorbate by finite differences in our DFT code, 5 runs (149 atoms): 1,724 to 3,916 s each on 16 vCPUs (AMD EPYC, Intel Xeon)."]}